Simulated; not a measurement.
{"formula": "Tl2S5", "space_group": "P2_12_12_1", "property": "relaxed structure and formation energy", "method": {"name": "r²SCAN+rVV10", "program": "our DFT code", "known_error": "On compounds with a large volume per atom in our tests, it missed measured formation enthalpies by 0.06 eV per atom and volumes by 1.7% on average. Its competing phases and elements may have used any of our builds. Put on one zero, their energies agreed within 0.13 meV per atom in nine of ten, but about one magnetic run in fifty ended in another state."}, "notes": ["The values with spin–orbit coupling rest on a further run, with no atom moved. All the others leave it out. In our tests on six compounds, our DFT code and VASP differed by 0.01 eV per atom on average in the coupling's effect on the formation energy.", "The hull is built from a list of measured and predicted phases of these elements, in the same method. Most of those were relaxed by a learned potential and then loosely by DFT, which in a few left the potential's cell as it was.", "Without spin–orbit coupling, which lowers free atoms of Tl, Pb, Bi and Po, the cohesive energy is too high.", "A label such as Tl1 counts that element's sites, in the structure's order.", "The formation energy is relative to hcp Tl and orthorhombic S₈.", "Our list of phases has no other structure of this formula, so none was compared.", "The gap in r²SCAN+rVV10 is typically 20 to 30% too narrow, by our tests."], "values": {"formation_energy_eV_per_atom": -0.2, "energy_above_hull_meV_per_atom": 0, "cohesive_energy_eV_per_atom": 3.07, "band_gap_eV": 1.82, "gap_is_direct": false, "least_direct_gap_eV": 1.95, "density_g_per_cm3": 5.25, "volume_Å3_per_atom": 25.69, "magnetic_order": "none", "formation_energy_with_spin_orbit_eV_per_atom": -0.158, "band_gap_with_spin_orbit_eV": 1.73, "least_direct_gap_with_spin_orbit_eV": 1.81, "dimensions_of_bonding": 3, "is_polar": false, "nearest_neighbours_Å": {"S–S": 2.05, "Tl–S": 3.03}, "neighbours": {"Tl1": "10 S at 3.07 to 3.68 Å and 1 Tl at 3.68 Å [3 more S at 4.01 to 4.09 Å]", "Tl2": "8 S at 3.03 to 3.70 Å and 1 Tl at 3.68 Å [2 more S at 3.82 to 3.85 Å]", "S1": "1 S at 2.06 Å and 4 Tl (3 at 3.07 to 3.11 and 1 at 3.63 Å)", "S2": "2 S at 2.07 and 2.09 Å (107° apart) and 2 Tl at 3.59 and 3.70 Å", "S3": "2 S at 2.05 and 2.09 Å (108° apart) and 3 Tl (1 at 3.28, 1 at 3.37 and 1 at 3.43 Å)", "S4": "1 S at 2.05 Å and 5 Tl at 3.03 to 3.59 Å", "S5": "2 S at 2.06 and 2.07 Å (110° apart) and 4 Tl at 3.40 to 3.68 Å"}, "lowest_mixture_of_other_formulas": [{"formula": "TlS", "space_group": "I4/mcm", "share_of_atoms": 0.571, "formation_energy_eV_per_atom": -0.329, "structure_is_from": "the Materials Project"}, {"formula": "S", "share_of_atoms": 0.429}], "energy_above_that_mixture_meV_per_atom": -12}, "measured": ["Measured at an unlisted temperature: a = 6.538 Å, b = 6.660 Å and c = 16.700 Å (Leclerc and Kabré, Acta Crystallographica B 31, 1675, 1975; COD 2106701). The relaxed volume is 1.1% smaller. In the measured cell, the relaxed fractional coordinates put every atom within 0.16 Å of its measured place.", "Measured on Tl2S5 (phase not stated): band gap 1.5 eV.", "Measured: density 5.19 g/cm³ (orthorhombic).", "Measured: density 5.18 g/cm³ (single crystal, directly measured density).", "Measured: volume 25.97 Å³/atom (diffraction)."], "structure": {"cell": {"a": 6.53, "b": 6.656, "c": 16.552}, "sites": [["Tl", "4a", 0.075, 0.2047, 0.3516], ["Tl", "4a", 0.1635, 0.4018, 0.9684], ["S", "4a", 0.0683, 0.7473, 0.327], ["S", "4a", 0.0745, 0.6211, 0.6997], ["S", "4a", 0.082, 0.3687, 0.6247], ["S", "4a", 0.0759, 0.9339, 0.9792], ["S", "4a", 0.2692, 0.8312, 0.6493]], "relaxed_in": "r²SCAN+rVV10", "before_relaxation": {"source": "a measured one from the Crystallography Open Database", "space_group": "P2_12_12_1", "cell": {"a": 6.538, "b": 6.66, "c": 16.7}, "sites": [["Tl", "4a", 0.0703, 0.2232, 0.347], ["Tl", "4a", 0.156, 0.4082, 0.9751], ["S", "4a", 0.05, 0.757, 0.332], ["S", "4a", 0.062, 0.617, 0.702], ["S", "4a", 0.065, 0.355, 0.626], ["S", "4a", 0.076, 0.932, 0.98], ["S", "4a", 0.247, 0.833, 0.653]]}}, "notes_on_the_results": {"notes": ["DFT reaches this structure both by itself and after a learned potential has taken the relaxation's first steps. No distortion of lower symmetry was looked for, except any that an order of spins or orbitals brings, so the crystal may be unstable against one.", "Through its 10 S, Tl1 shares faces with 3 Tl, edges with 5 Tl, and corners with 9 Tl. Through its 8 S, Tl2 shares a face with 1 Tl, edges with 7 Tl, and corners with 7 Tl.", "No moments survive from a start with parallel spins.", "The band gap is indirect, from a point near k = (0, 0.4, 0) to a point near k = (0.3, 0, 0). The least direct gap lies at a point near k = (0.36, 0.02, 0). Here k is in the reciprocal axes of the conventional cell."]}, "run_times": {"relaxation_and_ground_state": ["The learned potential PET-MAD, first guess at the structure, which DFT may not use (28 atoms): 18 s on 4 vCPUs (AMD EPYC).", "Our DFT code, r²SCAN+rVV10 single point, 3 runs (28 atoms): from 11 s (12 k-points) to 64 s (18 k-points, spin-polarised) on 4 vCPUs, summing to 1.9 min.", "Our DFT code, r²SCAN+rVV10 relaxation, 4 runs (28 atoms): from 22 s (12 k-points, 3 steps) to 1.9 min (18 k-points, 11 steps) on 4 vCPUs, summing to 3.8 min.", "Our DFT code, r²SCAN+rVV10 single point with band energies, 2 runs (28 atoms, 18 k-points): 48 s (bands at 37 k-points) and 55 s (bands at 16 k-points) on 4 vCPUs.", "Our DFT code, r²SCAN+rVV10 single point with band energies (28 atoms, 18 k-points, bands at 43 k-points): 33 s on 16 vCPUs (AMD EPYC).", "Our DFT code, r²SCAN+rVV10+SOC single point with band energies (28 atoms, 12 k-points, bands at 17 k-points): 4 s on one H100 GPU.", "Together these used 40 vCPU-minutes and 4 s of an H100."]}}